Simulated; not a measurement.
{"formula": "TaS2", "space_group": "P6_3/mmc", "property": "magnetic moments under pressure", "method": {"name": "r²SCAN+rVV10, from cells of slightly less and more volume with the shape and atoms relaxed, at 0 K", "program": "dft", "known_error": "In our tests of r²SCAN on three strongly magnetic metals, the net moment's fall with pressure was within 12% of the measured one in two of them, but three times too small in YFe₂, and in 29 crystals whose d ln m/d ln V was 1 or more, another meta-GGA found no magnetic order in half, and typically differed by a factor of two in the rest."}, "notes": ["Its molecules, chains or layers are only weakly bound to one another, so the modulus, and any slope per GPa, is rough.", "The values leave out spin–orbit coupling.", "The remaining notes are on the crystal's structure and ground state.", "The magnetic orders were compared without spin–orbit coupling, which is strong on Ta, and can change which is lowest."], "caution": "Some of these results are doubtful; see the notes after them.", "values": {"log_moment_slope_with_log_volume": 0.69, "hydrostatic_bulk_modulus_GPa": 29.1}, "structure": {"cell": {"a": 3.326, "c": 13.351}, "sites": [["Ta", "2c", "1/3", "2/3", 0.25], ["S", "4e", 0, 0, 0.1334]], "relaxed_in": "r²SCAN+rVV10", "starting_structure": "a calculated one from the Materials Project"}, "ground_state": {"method": "r²SCAN+rVV10", "program": "dft", "energy_above_hull_meV_per_atom": 26, "magnetic_order": "ferromagnetic", "kind_of_order_is_decided_in_this_method": false}, "notes_on_the_results": {"notes": ["With 2% less and more volume (steps of 0.02 in ln V), and the shape and atoms relaxed, in the same magnetic order, the pressure changes by +0.67 and −0.50 GPa, which is a bulk modulus of 29.1 GPa. Each 1% of volume changes a by 0.11% and c by 0.78%.", "The integral of the spin density's size, which is 0.25 μB per atom, changes by −1.64% when squeezed and by +1.12% when stretched, so d ln m/d ln V is 0.69. The net moment changes by −0.011 and +0.007 μB per formula unit.", "Its elastic constants didn't settle whether the structure is mechanically stable, and these results are for it with its symmetry kept.", "The remaining notes are on the crystal's structure and ground state.", "The crystal's relaxation moved far from the starting structure.", "The crystal lies 26 meV per atom above another structure of this formula, a measured one (COD 9007815) in space group P6_3/mmc too but with its atoms arranged differently.", "The magnetic order is undecided, since the lowest states are too close to rank with confidence. DFT often gives a metal weak moments that the real one lacks, so this one's may not be real.", "Spin–orbit coupling takes the ground state's largest spin moment from 0.31 to 0.18 μB."]}, "run_times": {"this_property": ["r²SCAN+rVV10 relaxation in a fixed cell, 7 runs (6 atoms, 900 k-points, spin-polarised): from 7 s (1 step) to 15 s (3 steps) on 16 vCPUs (AMD EPYC), summing to 82 s."]}}